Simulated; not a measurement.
{"formula": "CdO", "space_group": "Fm-3m", "property": "point defect", "of": {"defect": "Nd on Cd's site"}, "method": {"name": "r²SCAN supercell at one k-point, searched from several starting structures in PBEsol, relaxed in VASP, given its energies by single points in our DFT code, corrected for its size, and set against HSE06's band edges, with VASP's changes of energy in a larger supercell of 128 atoms, with the 4f electrons of Nd held in the core, as many as Nd³⁺ has", "program": "VASP 6.6.1 for the supercells' structures, with our DFT code for their energies, our DFT code for the band edges and the permittivity, and pydefect 0.10.1 for the correction", "known_error": "This sort of defect wasn't checked systematically, but donors' levels deeper than 0.1 eV were 0.4 eV from measured ones on average, and anion vacancies' 0.6 eV; any level at which the 4f shell of Nd gains or loses an electron is missing, and so is any charge that needs one; formation energies were 0.5 eV off for Schottky and Frenkel pairs, nearly all in halides, and a like calculation of neutral oxygen vacancies was 0.8 eV off; those tests had no larger supercell and no host whose gap r²SCAN closes. All those tests but the oxygen vacancies' had VASP's energies for the supercells, and not our DFT code's. The cells weren't relaxed again in our DFT code, which would usually change the energies only slightly."}, "notes": ["O₂ is taken as no richer than at 1000 K and 1 bar, and all else is at 0 K.", "The remaining notes are on the crystal's structure and ground state.", "The gap of an oxide of Zn, Cd, In or tetravalent Sn in r²SCAN is often half the real one."], "caution": "Some of these results are doubtful; see the notes after them.", "values": {"host_band_gap_eV": 0.9, "stable_charges": [1, 0], "further_charges_may_be_stable": true, "transition_levels": [{"charges": "+1/0", "above_valence_band_eV": 0.89, "below_conduction_band_eV": 0.01, "kind": "shallow donor"}], "formation_energy_with_fermi_level_at_valence_band_top_eV": {"+1": -1.66, "0": -0.77}, "formation_energy_with_fermi_level_in_mid_gap_eV": -1.21, "growth_for_these_energies": {"favours_the_defect": "most", "chemical_potentials_from_elements_at_0_K_eV": {"Nd": -5.27, "Cd": 0.0}, "in_equilibrium_with": ["elemental Cd", "solid Nd₂O₃ from the Materials Project"]}}, "structure": {"cell": {"a": 4.706}, "sites": [["Cd", "4a", 0, 0, 0], ["O", "4b", 0.5, 0.5, 0.5]], "relaxed_in": "r²SCAN", "starting_structure": "a measured one from the Crystallography Open Database"}, "ground_state": {"method": "r²SCAN", "program": "our DFT code", "energy_above_hull_meV_per_atom": 0, "magnetic_order": "none"}, "notes_on_the_results": {"notes": ["Its formation energy is below zero at every Fermi level, so either the crystal takes up this defect in bulk, or a competing phase that would limit it isn't listed.", "Charges from +1 to −1 were calculated, in a supercell of 54 atoms whose images lie 10.0 Å apart. There, at one mean-value k-point, away from Γ, VASP relaxed nine defect structures with PBEsol, and then, with r²SCAN, the best at each charge that the defect held. A relaxation stops, often at its first step in the second functional, once it is predicted to gain under 4 meV more in the first or 8 meV in the second, and that gain is counted. One that runs out of steps may have up to 50 meV left. The size correction (after Kumagai and Oba) uses a static permittivity of 17.4. That permittivity may not be converged.", "Aligned by the mean electrostatic potential, HSE06's valence-band top lies 0.71 eV below r²SCAN's, and its conduction-band bottom 0.13 eV above r²SCAN's, whose gap is 0.06 eV with the supercell's settings. Unless it is said below, a deep level stays put while those edges move, so its depth changes by that edge's shift.", "The formation energies and levels are from single points in our DFT code with r²SCAN, at the same k-point, on the structures that VASP relaxed: the perfect cell's and the defect's at a charge of +1. The elements' energies are our DFT code's too, as the chemical potentials are. The structures, the spins, the orbitals that decide which states count, the band masses and the changes in the larger supercell are VASP's. So are r²SCAN's own gap and band edges above. Our DFT code holds the 4f electrons of Nd in the core too, with an f projector that was set by agreement with VASP.", "With r²SCAN, VASP also relaxed the states that are stable or nearly so in a larger supercell, of 128 atoms whose images lie 13.3 Å apart, and corrected them likewise. That changed their energies by −0.01 eV at +1. The results include those changes, while the structures and any other state's energy are the first cell's. Counting from the valence-band top, the first cell alone gave (+1/0) shallow, under 0.01 eV from the conduction-band bottom by a hydrogen-like model.", "The level (+1/0) is shallow: no deeper state of its electron was found by a search that began in PBEsol, and a hydrogen-like model with a calculated band mass of 0.15 free-electron masses binds it by under 0.01 eV.", "At a charge of +1, it has 6 O at 2.37 Å, where Cd had 6 O at 2.35 Å.", "The 4f electrons of Nd are held in the core, so any band edge, level or trapping that they would bring is left out. At a charge of −1 the extra electrons spread widely from each of the search's usual starting structures that settled in PBEsol, whose conduction band lies too low. So three distorted starting structures were relaxed again at a k-point where that band lies 1.19 eV higher. None gave a settled structure with those electrons localised in the gap. A DX centre isn't ruled out.", "With so narrow a gap in r²SCAN the bands are far from parabolic, so the band mass is rough, and so is a shallow level's depth. Only the nearest neighbours are listed, so longer bonds may be left out.", "The remaining notes are on the crystal's structure and ground state.", "Learned potentials relaxed some other structures of this formula and put them higher, and DFT didn't calculate them, so one may still be lower."]}, "run_times": {"this_property": ["Our DFT code, r²SCAN single point, 3 runs: from 4 s (2 atoms, 7×7×7 k-mesh) to 6 s (54 atoms, 1 k-point) on 4 vCPUs, summing to 14 s.", "Our DFT code, r²SCAN single point (54 atoms, 1 k-point, charged cell): 18 s on 16 vCPUs (Intel Xeon).", "Our DFT code, r²SCAN single point with band energies, 3 runs (2 atoms): from 6 s (10×10×10 k-mesh, bands at 5 k-points) to 7 s (10×10×10 k-mesh, bands at 146 k-points) on 4 vCPUs (Intel Xeon), summing to 19 s.", "Our DFT code, HSE06 single point (2 atoms, 8×8×8 k-mesh): 4 s on 16 vCPUs (AMD EPYC).", "Our DFT code, r²SCAN DFPT Γ-point phonons, permittivity and Born charges with their ground state (2 atoms, 10×10×10 k-mesh, further k-points of its own for the field's response): 27 s on 4 vCPUs (Intel Xeon).", "pydefect, finite-size charge corrections, 9 runs: 2 to 3 s each on 4 vCPUs, summing to 19 s.", "Its runs, timed or not, include those on the perfect crystal, and any on an element, but not those behind its hull of competing phases."]}}